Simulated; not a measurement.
{"formula": "SrAg2V4O12", "space_group": "P4/nbm", "property": "electronic permittivity and Born charges", "method": {"name": "HSE06 perturbation theory, with the ions held, on the structure from r²SCAN", "program": "dft", "known_error": "In our tests of HSE06 on 19 crystals without moments, the electronic permittivity was typically 2% from the measured one, and at worst 35% too low."}, "notes": ["The indices and the reflectance, at normal incidence, hold well below the gap and above the vibrations, and the polarisability is by Clausius and Mossotti's relation. A single permittivity is a mean over directions, and the single index and the reflectance follow from the mean electronic permittivity. The principal indices are listed lowest first, and the birefringence is their spread.", "Tensors have x along a and y in the plane of a and b, and a Born tensor is that of the atom at its site's listed position, with a row for each direction of the field. An element's sites are numbered in the structure's order.", "The structure's stability wasn't tested in HSE06.", "The remaining notes are on the crystal's structure and ground state.", "r²SCAN puts Cu's and Ag's filled d levels too high, so such a compound's gap is typically 0.8 to 1.5 eV too narrow, and can close."], "values": {"electronic_permittivity": 3.97, "refractive_index": 1.99, "principal_refractive_indices": [1.973, 2.002, 2.002], "birefringence": 0.029, "reflectance_below_the_gap": 0.11, "electronic_polarisability_Å3_per_formula_unit": 32.8, "electronic_permittivity_tensor": [[4.01, 0, 0], [0, 4.01, 0], [0, 0, 3.89]], "born_charges_e": [{"site": "Ag", "mean": 1.34, "tensor": [[1.26, -0.19, -0.15], [-0.19, 1.26, 0.15], [-0.11, 0.11, 1.52]]}, {"site": "Sr", "mean": 3.13, "tensor": [[3.15, 0, 0], [0, 3.15, 0], [0, 0, 3.1]]}, {"site": "V", "mean": 4.11, "tensor": [[4.25, 0, 0], [0, 4.79, 0.11], [0, -0.7, 3.28]]}, {"site": "O1", "mean": -2.05, "tensor": [[-2.71, -1.84, -0.26], [-1.84, -2.71, 0.26], [-0.17, 0.17, -0.74]]}, {"site": "O2", "mean": -1.76, "tensor": [[-1.64, 0.52, 1.01], [0.77, -1.59, -0.91], [1.12, -0.74, -2.04]]}]}, "structure": {"origin_choice": 2, "cell": {"a": 10.543, "c": 4.976}, "sites": [["Ag", "4e", 0, 0, 0], ["Sr", "2a", 0.25, 0.25, 0], ["V", "8l", 0.5332, 0.25, 0.5], ["O", "8m", 0.1336, 0.8664, 0.3458], ["O", "16n", 0.0529, 0.1796, 0.2652]], "relaxed_in": "r²SCAN", "starting_structure": "a calculated one from the Materials Project"}, "ground_state": {"method": "r²SCAN", "program": "dft", "energy_above_hull_meV_per_atom": 0, "magnetic_order": "none"}, "run_times": {"this_property": ["HSE06 single point (38 atoms, 8 k-points): 34 s on 16 vCPUs (AMD EPYC).", "HSE06 DFPT permittivity and Born charges with their ground state (38 atoms, 8 k-points, further k-points of its own for the field's response): 89 s on 32 vCPUs (AMD EPYC).", "Together these used 57 vCPU-minutes."]}}